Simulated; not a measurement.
{"formula": "Nb5V3S20", "space_group": "Cm", "property": "one free layer's structure and bands, and the energy to peel it off the crystal", "method": {"name": "r²SCAN+rVV10, with HSE06 for the gap that is marked so", "program": "dft", "known_error": "Layers with moments or a Hubbard U are all but untested against measurement, and in our tests of r²SCAN+rVV10 on others its exfoliation energies lay within the wide scatter of measurements for three crystals and 35% under the one measurement for a fourth, the gaps of 11 monolayers were on average a fifth narrower than tunnelling spectra give on a substrate (which itself narrows them), and the ionisation energies of three dichalcogenides were within 0.15 eV of the usual values on a substrate, so that with the narrow gaps their affinities came out 0.4 to 0.6 eV too large, while wide-gap BN's ionisation energy was 1.5 eV too small. Those tests were all without HSE06."}, "notes": ["The gap is called direct or indirect in the zone of the layer's magnetic cell.", "Here k is in the reciprocal vectors of the layer's cell.", "The layer is polar, so its ionisation energies and affinities are for its lower face and then its upper one, by the heights in its structure.", "The layer's values leave out spin–orbit coupling.", "The free layer keeps the order of spins that it has within the crystal, and no other was tried.", "The shortest contact between the crystal's layers is S–S.", "The layer was relaxed with about 14 Å of vacuum between its images, keeping its symmetry, and wasn't tested for distortions or unstable vibrations. Its cell is converged to about 0.3% by its stress, with any steps made between relaxations in fixed cells.", "The space group and the ground state are the bulk crystal's, as are the sizes of the errors in the later notes, though their warnings about the method hold for the layer too.", "The remaining notes are on the crystal's structure and ground state.", "r²SCAN+rVV10 can give a metal moments that are too large, or that the real one lacks, and can choose the wrong order."], "caution": "Some of these results are doubtful; see the notes after them.", "structure": {"free_layer": {"layer_group_in_its_standard_setting": "cm11", "cell": {"a": 10.513, "b": 13.453, "gamma": 108.66}, "columns": ["element", "x", "y", "height_Å", "moment_within_its_sphere_μB"], "atoms": [["Nb", 0.8888, 0.0981, -1.772, -0.1], ["Nb", 0.8888, 0.5981, -1.772, 0.1], ["Nb", 0.8887, 0.3463, -1.767, -0.08], ["Nb", 0.8887, 0.8463, -1.767, 0.08], ["Nb", 0.5525, 0.3887, -0.519, 0.0], ["Nb", 0.5525, 0.8887, -0.519, 0.0], ["Nb", 0.9998, 0.2495, 1.766, 0.08], ["Nb", 0.9998, 0.7495, 1.766, -0.08], ["Nb", 0.9995, 0.0006, 1.784, 0.12], ["Nb", 0.9995, 0.5006, 1.784, -0.12], ["V", 0.5604, 0.1401, -0.489, 1.52], ["V", 0.5604, 0.6401, -0.489, -1.52], ["V", 0.3177, 0.1958, 0.495, 1.49], ["V", 0.3177, 0.6957, 0.495, -1.49], ["V", 0.3174, 0.4635, 0.496, -1.5], ["V", 0.3174, 0.9635, 0.496, 1.5], ["S", 0.8643, 0.2162, -3.637, 0.0], ["S", 0.8643, 0.7162, -3.637, 0.0], ["S", 0.8621, 0.4655, -3.621, 0.0], ["S", 0.8621, 0.9655, -3.621, 0.0], ["S", 0.0496, 0.0123, -2.8, 0.0], ["S", 0.0496, 0.5123, -2.8, 0.0], ["S", 0.0513, 0.2629, -2.799, 0.0], ["S", 0.0513, 0.7629, -2.799, 0.0], ["S", 0.6326, 0.0348, -2.117, -0.01], ["S", 0.6326, 0.5348, -2.117, 0.01], ["S", 0.6326, 0.2815, -2.112, -0.01], ["S", 0.6326, 0.7815, -2.112, 0.01], ["S", 0.3412, 0.0854, -1.252, -0.09], ["S", 0.3412, 0.5854, -1.252, 0.09], ["S", 0.3328, 0.3334, -1.212, 0.0], ["S", 0.3328, 0.8334, -1.212, 0.0], ["S", 0.8116, 0.2028, -0.071, 0.0], ["S", 0.8116, 0.7027, -0.071, 0.0], ["S", 0.8154, 0.454, -0.068, 0.0], ["S", 0.8154, 0.954, -0.068, 0.0], ["S", 0.0735, 0.1431, 0.07, -0.01], ["S", 0.0735, 0.6431, 0.07, 0.01], ["S", 0.0733, 0.3939, 0.077, 0.01], ["S", 0.0733, 0.8939, 0.077, -0.01], ["S", 0.5416, 0.259, 1.229, -0.03], ["S", 0.5416, 0.759, 1.229, 0.03], ["S", 0.5413, 0.012, 1.234, -0.03], ["S", 0.5413, 0.512, 1.234, 0.03], ["S", 0.2546, 0.3135, 2.019, 0.0], ["S", 0.2546, 0.8135, 2.019, 0.0], ["S", 0.2566, 0.0644, 2.161, -0.04], ["S", 0.2566, 0.5645, 2.161, 0.04], ["S", 0.8381, 0.3346, 2.797, 0.0], ["S", 0.8381, 0.8346, 2.797, 0.0], ["S", 0.8377, 0.0848, 2.806, 0.0], ["S", 0.8377, 0.5848, 2.806, 0.0], ["S", 0.0256, 0.3811, 3.626, 0.0], ["S", 0.0256, 0.8811, 3.626, 0.0], ["S", 0.0251, 0.1317, 3.637, 0.0], ["S", 0.0251, 0.6317, 3.637, 0.0]], "relaxed_in": "r²SCAN+rVV10"}, "bulk_crystal": {"cell": {"a": 17.664, "b": 6.732, "c": 10.134, "beta": 116.93}, "sites": [["Nb", "2a", 0.0008, 0, -0.0004], ["Nb", "2a", 0.133, 0, 0.5534], ["Nb", "2a", 0.5, 0, 0], ["Nb", "4b", 0.4159, 0.249, 0.2753], ["V", "2a", 0.6303, 0, 0.5452], ["V", "4b", 0.2916, 0.2672, 0.7397], ["S", "2a", 0.0193, 0, 0.2698], ["S", "2a", 0.217, 0, 0.8049], ["S", "2a", 0.297, 0, 0.1573], ["S", "2a", 0.352, 0, 0.3837], ["S", "2a", 0.3835, 0, 0.7322], ["S", "2a", 0.5209, 0, 0.2741], ["S", "2a", 0.7118, 0, 0.7988], ["S", "2a", 0.7975, 0, 0.1576], ["S", "2a", 0.853, 0, 0.3839], ["S", "2a", 0.888, 0, 0.7247], ["S", "4b", 0.0303, 0.2524, 0.548], ["S", "4b", 0.0642, 0.2506, 0.8924], ["S", "4b", 0.1191, 0.2504, 0.1189], ["S", "4b", 0.2067, 0.2534, 0.4821], ["S", "4b", 0.3967, 0.2508, 0.0041]], "relaxed_in": "r²SCAN+rVV10", "starting_structure": "a calculated one from the Materials Project"}}, "values": {"exfoliation_energy_meV_per_Å2": 23.8, "exfoliation_energy_meV_per_atom": 57, "layer_band_gap_eV": 0.14, "layer_gap_is_direct": null, "layer_least_direct_gap_eV": 0.16, "layer_least_direct_gap_at": "a point near k = (0.52, −0.45)", "layer_band_gap_hse06_eV": 0.61, "layer_ionisation_energy_eV": [5.03, 5.13], "layer_electron_affinity_eV": [4.89, 4.99], "layer_step_in_vacuum_level_eV": 0.1, "layer_magnetic_order": "antiferromagnetic", "layer_thickness_between_outermost_nuclei_Å": 7.27, "layer_strain_when_freed_percent": {"least": -0.2, "greatest": -0.1}, "layer_spacing_in_the_crystal_Å": 7.99, "shortest_contact_between_layers_Å": 3.22}, "ground_state": {"method": "r²SCAN+rVV10", "program": "dft", "energy_above_hull_meV_per_atom": 0, "magnetic_order": "antiferromagnetic"}, "notes_on_the_results": {"notes": ["The layer's gap comes out indirect, with its valence top at k = (0.5, −0.5) and its conduction bottom at a point near k = (0.5, −0.42), but by under 0.1 eV, too little for the method to settle.", "In HSE06, by the DFT code, at the same positions and without spin–orbit coupling or a dipole correction, the layer's gap is 0.61 eV. The crystal's gap in HSE06 is 0.44 eV.", "The cell given is the layer's magnetic one, with 2 times the area of its chemical cell.", "r²SCAN can give a metal moments that the real one lacks, so the layer's may be false, and so may the gap that it has with them.", "The remaining notes are on the crystal's structure and ground state.", "The ground state's bands, in r²SCAN+rVV10, touch or overlap only slightly, and that functional can close a real gap."]}, "run_times": {"this_property": ["r²SCAN+rVV10 single point, 8 runs (56 atoms, spin-polarised): from 52 s (9 k-points, cell with vacuum) to 9.8 min (270 k-points) on 16 vCPUs (AMD EPYC), summing to 56 min.", "r²SCAN+rVV10 relaxation in a fixed cell, 5 runs (56 atoms, 30 k-points, spin-polarised, cell with vacuum): from 3.8 min (6 steps) to 6.8 min (5 steps) on 16 vCPUs (AMD EPYC), summing to 28 min.", "r²SCAN+rVV10 single point with band energies, 5 runs (56 atoms, 9 k-points, spin-polarised, cell with vacuum): from 3.3 min (bands at 27 k-points) to 10 min (bands at 85 k-points) on 16 vCPUs (AMD EPYC), summing to 30 min.", "HSE06 single point with band energies, 4 runs (56 atoms, spin-polarised): from 4.3 min (6 k-points, bands at 7 k-points) to 8.7 min (4 k-points, bands at 3 k-points, cell with vacuum) on 32 vCPUs (AMD EPYC), summing to 27 min.", "PBEsol+U single point, 2 runs (56 atoms, 2 k-points, spin-polarised, cell with vacuum): 16 to 19 s each on 16 vCPUs (AMD EPYC).", "PBEsol+U search for the lowest filling of the orbitals, 2 runs (56 atoms, spin-polarised, light settings): 5.1 min (4 k-points) and 6.8 min (2 k-points, cell with vacuum) on 16 vCPUs (AMD EPYC).", "PBEsol+U single point, 2 runs (56 atoms, 4 k-points, spin-polarised): 14 to 42 s each on 16 vCPUs (AMD EPYC).", "HSE06 single point with band energies (56 atoms, 6 k-points, bands at 7 k-points, spin-polarised): 7.5 min on 32 vCPUs (AMD EPYC).", "Together these used 52 vCPU-hours."]}}